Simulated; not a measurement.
{"material": "amorphous Si₇₉C₂₁ at 2.414 g/cm³", "family": "covalent amorphous films", "design": {"base": "Si", "second": "C", "second_percent": 21, "third": null, "third_percent": 0, "fourth": null, "fourth_percent": 0, "packing": 100}, "nominal_atomic_percent": {"C": 21.0, "Si": 79.0}, "method": "One cell of this glass, which learned potentials quenched from the melt and DFT then relaxed. One cell's values scatter about the glass's. Springs hindered gas molecules from forming while it was hot, and where there is Si they also hinder any O from bonding to C or H. The density is an input. So fast a quench leaves far more dangling bonds than a real film has, and the composition may really crystallise or unmix. VASP then calculated the cells in r²SCAN+rVV10 at one k-point, without spin. A learned potential proposes how the ions follow a strain or a field, and directions in which it slides are pinned. That can leave one cell's modulus a fifth too high. The moduli are Voigt's averages, an upper bound. Neighbours are counted within 0.4 Å of the sum of their covalent radii but not across four-membered rings, and their means are over the atoms other than hydrogen. The mean bond length averages each kind of bond's median, and leaves out bonds to hydrogen. The formation energy is from the elements' crystals and molecules, with no correction. The electrons' responses are plain r²SCAN's. The spectrum is of independent electrons on a finer mesh, with the empty bands raised by HSE06's shift. The index is at 633 nm, from ε∞ in a finite field, with that spectrum's dispersion.", "check_against_measurements": {"summary": "Against measurements on deposited films, at their measured densities, this method's mean error, and its root-mean-square error in a change, were: Young's modulus 15% high and 31% (9 cases, and 4 with no value); index 31% high and 76% (10 cases, and 7 with no value); dielectric constant κ 4% low and 23% (13 cases, and 1 with no value). Over amorphous materials of all sorts, they were 1% high and 2% for 50 bond lengths, and 1% high and 13% for 53 coordination numbers. The index did no better than predicting no change. No formation energy or thermal conductivity was compared.", "properties": {"Young's modulus": {"bar": "missed, with an error in a change of 31%, against a bar of 22% and 143% for predicting no change", "least_change_taken_as_resolved": "37%"}, "dielectric constant κ": {"bar": "missed, with an error in a change of 23%, against a bar of 15% and 40% for predicting no change", "least_change_taken_as_resolved": "27%"}, "mean bond length": {"bar": "missed, with an error in a change of 2.7% among films, against a bar of 2% and 22% for predicting no change", "least_change_taken_as_resolved": "4%"}, "mean coordination number": {"bar": "missed, with an error in a change of 13% (15% among films), against a bar of 10% and 69% for predicting no change", "least_change_taken_as_resolved": "17%"}}, "failed": {"refractive index": "an error in a change of 76%, against a bar of 3.5% and 18% for predicting no change"}}, "atoms_in_the_cell": {"C": 21, "Si": 79}, "density_g_per_cm3": 2.414, "youngs_modulus_gpa": 148.83, "mean_coordination": 3.98, "mean_bond_length_angstrom": 2.186, "formation_energy_ev_per_atom": 0.243, "pressure_gpa": -3.581, "bulk_modulus_gpa": 85.912, "shear_modulus_gpa": 61.435, "hse06_gap_between_levels_at_gamma_ev": 0.492, "failures": ["It gave no response to a field. Its ε∞ was very uneven or far too large, as a level in the gap can make it, and is left out."], "structure_from_the_learned_potential": {"cubic_cell_side_angstrom": 11.934, "positions_angstrom": {"C": [[0.86, 9.702, 1.402], [4.297, 6.711, 5.78], [2.922, 11.191, 2.844], [3.316, 9.231, 6.917], [6.79, 9.179, 1.441], [7.721, 10.444, 4.004], [5.648, 7.851, 8.472], [8.809, 7.709, 8.614], [5.672, 6.694, 3.052], [5.978, 10.649, 6.778], [11.131, 8.87, 4.018], [5.015, 9.374, 4.165], [6.46, 5.118, 7.304], [4.168, 10.167, 9.843], [9.716, 10.089, 1.465], [8.686, 7.534, 2.833], [3.294, 5.196, 2.92], [3.919, 8.789, 1.108], [2.376, 8.229, 3.777], [11.61, 0.026, 3.013], [7.253, 7.788, 5.689]], "Si": [[5.779, 3.651, 0.947], [0.05, 6.411, 1.918], [4.683, 11.897, 6.074], [9.568, 5.985, 8.715], [1.764, 2.414, 4.22], [8.62, 6.958, 0.998], [4.798, 9.496, 8.171], [6.069, 4.071, 5.73], [4.76, 5.654, 1.722], [5.152, 2.453, 9.031], [10.415, 7.164, 3.446], [8.922, 11.31, 5.204], [2.538, 3.477, 2.271], [3.935, 2.182, 0.769], [4.493, 7.283, 0.058], [5.33, 8.514, 2.476], [10.001, 8.703, 0.059], [7.932, 4.508, 4.338], [11.575, 0.858, 1.287], [2.913, 5.625, 6.574], [9.431, 11.915, 0.868], [7.259, 1.897, 10.058], [6.346, 10.875, 0.803], [6.791, 7.922, 11.903], [1.022, 11.262, 0.26], [8.03, 4.349, 8.06], [0.882, 4.45, 8.985], [3.739, 8.424, 5.168], [0.739, 10.845, 5.84], [1.188, 2.656, 10.437], [4.867, 2.218, 6.686], [11.279, 5.665, 10.243], [6.692, 11.785, 3.018], [4.521, 11.2, 3.863], [4.595, 6.739, 9.65], [8.301, 9.362, 2.514], [0.188, 9.206, 8.917], [0.316, 8.188, 0.489], [11.162, 4.757, 0.478], [0.885, 7.458, 10.302], [8.158, 10.552, 9.27], [0.649, 2.97, 0.792], [10.45, 9.667, 5.652], [3.159, 11.917, 1.075], [10.206, 4.901, 4.702], [1.399, 0.071, 3.835], [10.292, 0.976, 4.089], [5.733, 4.724, 9.087], [11.579, 1.408, 9.049], [9.868, 9.021, 9.525], [2.513, 9.392, 2.262], [4.683, 5.61, 4.298], [0.898, 8.734, 4.805], [5.966, 6.89, 6.835], [7.792, 11.856, 11.157], [1.899, 6.412, 3.383], [8.474, 1.334, 2.588], [2.729, 11.055, 7.051], [6.554, 9.536, 5.224], [8.869, 4.695, 0.602], [7.37, 6.763, 3.937], [7.741, 3.491, 2.239], [0.59, 2.76, 7.281], [7.212, 8.362, 9.448], [0.865, 6.545, 5.806], [8.683, 1.923, 8.199], [2.99, 11.501, 9.391], [4.324, 10.254, 11.727], [7.202, 4.033, 10.968], [11.491, 2.878, 5.041], [1.806, 8.209, 7.467], [7.642, 11.585, 7.217], [10.576, 6.114, 6.602], [2.745, 3.172, 6.245], [2.472, 6.272, 8.831], [0.696, 11.288, 9.845], [11.295, 10.129, 2.53], [3.35, 1.765, 10.355], [8.993, 7.927, 6.674]]}}, "structure_relaxed_by_dft": {"cubic_cell_side_angstrom": 11.934, "positions_angstrom": {"C": [[0.851, 9.725, 1.433], [4.323, 6.697, 5.768], [2.909, 11.2, 2.851], [3.318, 9.23, 6.944], [6.796, 9.161, 1.436], [7.708, 10.459, 3.983], [5.661, 7.845, 8.475], [8.814, 7.689, 8.622], [5.68, 6.692, 3.035], [5.965, 10.643, 6.795], [11.108, 8.869, 4.03], [5.016, 9.368, 4.167], [6.492, 5.103, 7.302], [4.149, 10.182, 9.842], [9.708, 10.098, 1.457], [8.689, 7.522, 2.818], [3.315, 5.181, 2.905], [3.914, 8.812, 1.123], [2.381, 8.223, 3.785], [11.588, 0.05, 3.03], [7.27, 7.793, 5.678]], "Si": [[5.784, 3.669, 0.886], [0.066, 6.425, 1.935], [4.668, 11.896, 6.072], [9.613, 5.983, 8.755], [1.77, 2.391, 4.216], [8.607, 6.953, 0.984], [4.804, 9.497, 8.183], [6.08, 4.053, 5.705], [4.775, 5.669, 1.685], [5.142, 2.47, 9.022], [10.415, 7.154, 3.449], [8.905, 11.34, 5.192], [2.553, 3.462, 2.284], [3.921, 2.19, 0.746], [4.464, 7.296, 0.046], [5.327, 8.513, 2.473], [9.997, 8.7, 0.071], [7.926, 4.498, 4.315], [11.555, 0.871, 1.293], [2.947, 5.592, 6.565], [9.423, 0.005, 0.86], [7.247, 1.888, 10.058], [6.356, 10.862, 0.786], [6.776, 7.899, 11.89], [1.006, 11.287, 0.285], [8.047, 4.329, 8.098], [0.878, 4.476, 8.994], [3.742, 8.419, 5.18], [0.749, 10.795, 5.837], [1.153, 2.659, 10.429], [4.881, 2.208, 6.668], [11.341, 5.721, 10.289], [6.651, 11.794, 2.982], [4.515, 11.2, 3.861], [4.564, 6.745, 9.637], [8.3, 9.359, 2.511], [0.214, 9.174, 9.001], [0.297, 8.211, 0.508], [11.178, 4.767, 0.503], [1.012, 7.473, 10.403], [8.164, 10.53, 9.27], [0.644, 2.967, 0.802], [10.42, 9.702, 5.654], [3.151, 11.913, 1.055], [10.197, 4.914, 4.707], [1.386, 0.059, 3.84], [10.268, 1.003, 4.097], [5.708, 4.742, 9.072], [11.617, 1.371, 9.022], [9.885, 9.011, 9.541], [2.511, 9.391, 2.274], [4.701, 5.611, 4.282], [0.88, 8.689, 4.8], [5.992, 6.895, 6.837], [7.798, 11.852, 11.149], [1.906, 6.398, 3.403], [8.445, 1.328, 2.578], [2.719, 11.06, 7.07], [6.554, 9.539, 5.218], [8.888, 4.693, 0.586], [7.372, 6.768, 3.927], [7.727, 3.486, 2.204], [0.57, 2.817, 7.26], [7.219, 8.348, 9.462], [0.89, 6.54, 5.833], [8.596, 1.891, 8.154], [2.964, 11.517, 9.395], [4.344, 10.267, 11.735], [7.252, 4.035, 10.92], [11.494, 2.899, 5.013], [1.809, 8.195, 7.519], [7.639, 11.589, 7.218], [10.589, 6.11, 6.616], [2.76, 3.158, 6.214], [2.46, 6.256, 8.797], [0.657, 11.274, 9.879], [11.276, 10.145, 2.547], [3.329, 1.765, 10.329], [9.011, 7.929, 6.673]]}}, "run_times": ["melt and quenches on learned NEPs in LAMMPS, and an anneal on PET-MAD-S 1.6, 6 runs (100 atoms): 2,716 to 4,899 s each on 4 vCPUs (AMD EPYC).", "r²SCAN+rVV10 relaxation in VASP, 6 runs (100 atoms): 357 to 1,135 s each on 16 vCPUs (AMD EPYC, Intel Xeon).", "r²SCAN response to a field in VASP, with no result, 2 runs: 71 to 100 s each on 16 vCPUs (AMD EPYC).", "r²SCAN+rVV10 elastic constants in VASP, 6 runs (100 atoms): 711 to 1,184 s each on 16 vCPUs (AMD EPYC, Intel Xeon).", "HSE06 levels in VASP, 4 runs (100 atoms): 75 to 104 s each on 16 vCPUs (AMD EPYC).", "r²SCAN optical spectrum in VASP, 4 runs (100 atoms): 387 to 785 s each on 16 vCPUs (AMD EPYC, Intel Xeon).", "r²SCAN response to a field in VASP, 2 runs (100 atoms): 1,871 to 2,325 s each on 16 vCPUs (AMD EPYC).", "r²SCAN+rVV10 force constants in VASP, 2 runs (100 atoms): 683 to 717 s each on 16 vCPUs (AMD EPYC)."]}